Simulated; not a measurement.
{"material": "amorphous Ho₀.₉Ge₀.₁O₁.₅₅ on monolayer WSe₂", "family": "amorphous insulators on monolayer channels", "design": {"channel": "WSe2", "host": "Ho", "guest": "Ge", "share": 0.1, "nitrogen": 0}, "what": "one cell of amorphous Ho₀.₉Ge₀.₁O₁.₅₅", "formula": "Ho36Ge4O62", "method": "Quenched from the melt with the learned potential PET-MAD, which also gave the vibrations, and relaxed with its cell in r²SCAN (our DFT code). The gap with vibrations is from one snapshot, so its difference from the gap at rest is noisy. A gap is at Γ. It passes over one filled level for every 20 anions, and up to as many empty ones that are spread over fewer than ten atoms. The optical permittivity is from r²SCAN in VASP.", "check_against_measurements": {"summary": "This method failed its check, against 20 barriers for holes by photoemission on MoS₂ and WS₂ of one or more layers. A change of insulator was 1.31 eV off (root mean square), where 0.5 was allowed and predicting no change gives 1.28. The values were 1.0 eV off, and the worst, one each of TiO₂ and ZnO, 2.5 eV. Three changes of channel on silica were 0.95 eV off, against 0.57. Six conduction edges by internal photoemission were from 0.4 eV too low to 1.4 eV too high. These figures are from before hydrogen was tethered to the anions in the melt. The channel's gap, which the barrier for electrons subtracts, is unchecked, as are the density, the permittivity and the bonds.", "properties": {}}, "known_limit": "Where our DFT code holds a lanthanide's 4f shell in the core, it uses pslibrary's PAW files with an added f projector. That projector was set by agreement with VASP, so a repeat in VASP isn't wholly independent.", "caveats": ["The learned potential treated Ho as Y. DFT has Ho with its 4f shell in the core, so the edges leave out any 4f levels.", "By our own rule, a cell is partly crystallised if its cations' strongest Bragg peak is over half a perfect crystal's. Glassy ones have 0.15 to 0.4 of it, and some lie between.", "The hybrid's gaps of these glasses can miss those of real films by about 2 eV either way. Silica's is 9.9 eV against a measured 8.9 (Afanas'ev and Stesmans, 2000)."], "quench_ps": 13.8, "partly_crystallised": false, "density_g_cm3": 8.097, "optical_permittivity_zz": 3.679, "gap_ev": {"r2scan": 3.816, "hse06": 4.823, "dielectric_dependent_pbe0": 5.756, "dielectric_dependent_pbe0_with_vibrations": 5.562}, "cations": {"Ge": {"anions_around": 4.0, "median_bond_angstrom": 1.757}, "Ho": {"anions_around": 6.417, "median_bond_angstrom": 2.271}}, "largest_force_left_ev_angstrom": 0.028, "structure_from_learned_potential": {"lattice_angstrom": [[11.53, 0.0, 0.0], [0.0, 11.53, 0.0], [0.0, 0.0, 11.53]], "sites_fractional": [["O", 0.6545, 0.5163, 0.4908], ["Ho", 0.4376, 0.7481, 0.0648], ["Ho", 0.9797, 0.4734, 0.0724], ["O", 0.2736, 0.0144, 0.0922], ["Ho", 0.5563, 0.8455, 0.5034], ["O", 0.6547, 0.7759, 0.6558], ["O", 0.3166, 0.3677, 0.6321], ["Ho", 0.4235, 0.0355, 0.244], ["O", 0.7632, 0.2017, 0.5319], ["O", 0.439, 0.3213, 0.839], ["Ho", 0.2222, 0.5581, 0.2646], ["O", 0.5681, 0.3095, 0.6364], ["O", 0.5099, 0.5906, 0.9714], ["O", 0.4845, 0.8397, 0.8827], ["Ho", 0.1496, 0.0747, 0.3815], ["Ho", 0.624, 0.118, 0.6476], ["O", 0.9959, 0.0929, 0.7485], ["O", 0.9875, 0.8485, 0.0986], ["Ho", 0.9584, 0.2732, 0.2836], ["O", 0.2347, 0.9975, 0.8273], ["O", 0.2702, 0.5138, 0.9183], ["Ho", 0.635, 0.2454, 0.1441], ["O", 0.1136, 0.8799, 0.3248], ["Ho", 0.6439, 0.3666, 0.8212], ["O", 0.908, 0.8087, 0.5715], ["O", 0.9893, 0.2834, 0.0882], ["O", 0.8136, 0.9425, 0.2725], ["O", 0.039, 0.1027, 0.2257], ["O", 0.9333, 0.5589, 0.615], ["O", 0.0575, 0.6477, 0.8647], ["Ho", 0.6777, 0.5645, 0.0753], ["Ho", 0.401, 0.323, 0.2966], ["Ho", 0.3152, 0.8191, 0.7848], ["O", 0.0311, 0.864, 0.8054], ["O", 0.8475, 0.7142, 0.7751], ["O", 0.5699, 0.9464, 0.3416], ["O", 0.3672, 0.4803, 0.395], ["Ho", 0.9396, 0.8633, 0.3936], ["O", 0.322, 0.9744, 0.3971], ["Ho", 0.7113, 0.0706, 0.3746], ["Ho", 0.1881, 0.3942, 0.7885], ["O", 0.0304, 0.419, 0.8982], ["O", 0.3091, 0.4201, 0.1615], ["O", 0.5772, 0.4087, 0.2693], ["O", 0.7154, 0.086, 0.0785], ["Ho", 0.1724, 0.1783, 0.1061], ["Ge", 0.9019, 0.5311, 0.3215], ["O", 0.8457, 0.5649, 0.9773], ["Ho", 0.0472, 0.7147, 0.6741], ["Ho", 0.06, 0.4474, 0.5304], ["Ho", 0.5343, 0.5849, 0.3635], ["O", 0.4101, 0.6641, 0.7208], ["Ho", 0.3615, 0.1267, 0.9106], ["Ho", 0.7729, 0.6519, 0.5575], ["O", 0.4221, 0.7105, 0.4671], ["Ho", 0.6622, 0.8238, 0.2289], ["O", 0.6894, 0.9812, 0.5456], ["O", 0.8311, 0.9301, 0.9226], ["Ho", 0.974, 0.2408, 0.8841], ["Ho", 0.6905, 0.3491, 0.4274], ["O", 0.1622, 0.5405, 0.6689], ["O", 0.8209, 0.4991, 0.1983], ["O", 0.1179, 0.6086, 0.0951], ["O", 0.8774, 0.4166, 0.422], ["Ho", 0.323, 0.5741, 0.5743], ["Ho", 0.4175, 0.4174, 0.0078], ["O", 0.9819, 0.0324, 0.4745], ["O", 0.4468, 0.213, 0.0749], ["Ge", 0.1764, 0.6258, 0.9551], ["O", 0.0445, 0.0695, 0.9732], ["Ho", 0.1671, 0.8568, 0.1378], ["Ho", 0.8872, 0.5108, 0.7952], ["Ho", 0.6462, 0.9474, 0.9634], ["Ge", 0.0813, 0.0008, 0.8383], ["Ho", 0.8982, 0.0152, 0.101], ["Ho", 0.5739, 0.6784, 0.8009], ["O", 0.0391, 0.4688, 0.2732], ["O", 0.8182, 0.3148, 0.8168], ["O", 0.6652, 0.7372, 0.4049], ["O", 0.5191, 0.9092, 0.1192], ["Ho", 0.81, 0.8938, 0.7169], ["O", 0.0647, 0.2558, 0.4438], ["O", 0.2563, 0.7579, 0.9641], ["Ho", 0.9502, 0.1812, 0.5827], ["O", 0.8954, 0.668, 0.376], ["O", 0.2169, 0.2395, 0.9199], ["O", 0.2957, 0.7339, 0.2201], ["O", 0.0382, 0.3265, 0.6821], ["Ge", 0.4264, 0.2836, 0.6879], ["O", 0.2716, 0.1831, 0.2745], ["O", 0.172, 0.6098, 0.4428], ["O", 0.7091, 0.7631, 0.0389], ["O", 0.6227, 0.3855, 0.0113], ["Ho", 0.8985, 0.7575, 0.9545], ["O", 0.4279, 0.1317, 0.709], ["O", 0.5444, 0.18, 0.3188], ["Ho", 0.2573, 0.7995, 0.4253], ["O", 0.7783, 0.2311, 0.2831], ["O", 0.6709, 0.0305, 0.793], ["O", 0.219, 0.7903, 0.6189], ["O", 0.5583, 0.6638, 0.1945], ["O", 0.6912, 0.5293, 0.7628]]}, "structure_after_r2scan": {"lattice_angstrom": [[11.106, 0.032, -0.087], [0.032, 11.787, -0.244], [-0.087, -0.244, 11.317]], "sites_fractional": [["O", 0.6601, 0.5222, 0.4886], ["Ho", 0.4466, 0.7398, 0.0708], ["Ho", 0.9865, 0.4688, 0.0711], ["O", 0.2649, 0.9985, 0.1261], ["Ho", 0.5621, 0.8593, 0.519], ["O", 0.6579, 0.7777, 0.6637], ["O", 0.3049, 0.3738, 0.6075], ["Ho", 0.4238, 0.0353, 0.2632], ["O", 0.7604, 0.2045, 0.5317], ["O", 0.43, 0.3326, 0.8185], ["Ho", 0.2231, 0.5657, 0.2711], ["O", 0.5751, 0.3214, 0.6228], ["O", 0.514, 0.5821, 0.9732], ["O", 0.4926, 0.8245, 0.8948], ["Ho", 0.1429, 0.0749, 0.3727], ["Ho", 0.6434, 0.1387, 0.6823], ["O", 0.0126, 0.0919, 0.7354], ["O", 0.9863, 0.8517, 0.088], ["Ho", 0.9596, 0.275, 0.274], ["O", 0.2522, 0.9945, 0.8301], ["O", 0.2647, 0.5083, 0.9231], ["Ho", 0.6292, 0.2418, 0.1473], ["O", 0.1126, 0.8805, 0.3271], ["Ho", 0.6432, 0.3651, 0.8244], ["O", 0.9199, 0.8028, 0.5633], ["O", 0.996, 0.2822, 0.0793], ["O", 0.8176, 0.9369, 0.2632], ["O", 0.0345, 0.106, 0.2156], ["O", 0.9381, 0.5595, 0.6016], ["O", 0.0558, 0.6509, 0.8623], ["Ho", 0.6826, 0.5585, 0.0791], ["Ho", 0.3922, 0.3295, 0.3004], ["Ho", 0.3238, 0.8125, 0.7981], ["O", 0.0338, 0.8672, 0.7942], ["O", 0.8524, 0.708, 0.7658], ["O", 0.583, 0.9591, 0.362], ["O", 0.3645, 0.4929, 0.3992], ["Ho", 0.9374, 0.8524, 0.385], ["O", 0.3196, 0.9793, 0.4105], ["Ho", 0.7387, 0.0713, 0.3878], ["Ho", 0.1914, 0.3903, 0.7849], ["O", 0.0218, 0.4158, 0.8915], ["O", 0.3085, 0.4277, 0.1645], ["O", 0.573, 0.4088, 0.2735], ["O", 0.7128, 0.0839, 0.0868], ["Ho", 0.1855, 0.164, 0.0942], ["Ge", 0.9005, 0.5208, 0.3217], ["O", 0.8516, 0.5681, 0.9794], ["Ho", 0.0571, 0.7087, 0.6658], ["Ho", 0.0656, 0.4388, 0.5271], ["Ho", 0.5348, 0.5905, 0.3678], ["O", 0.4192, 0.6575, 0.7309], ["Ho", 0.3823, 0.1433, 0.8701], ["Ho", 0.7765, 0.6571, 0.5538], ["O", 0.4305, 0.7209, 0.4759], ["Ho", 0.6621, 0.8266, 0.2373], ["O", 0.7023, 0.9906, 0.5914], ["O", 0.8062, 0.9253, 0.9038], ["Ho", 0.9784, 0.2354, 0.8792], ["Ho", 0.6843, 0.3483, 0.4324], ["O", 0.1633, 0.5397, 0.6729], ["O", 0.8252, 0.4714, 0.1927], ["O", 0.1148, 0.6133, 0.0999], ["O", 0.8784, 0.4111, 0.421], ["Ho", 0.3226, 0.5867, 0.577], ["Ho", 0.4159, 0.4142, 0.0093], ["O", 0.9464, 0.0346, 0.4546], ["O", 0.4275, 0.2228, 0.0555], ["Ge", 0.175, 0.6249, 0.9578], ["O", 0.0428, 0.0667, 0.9656], ["Ho", 0.1696, 0.8457, 0.1428], ["Ho", 0.8999, 0.5226, 0.7869], ["Ho", 0.6259, 0.9544, 0.971], ["Ge", 0.0925, 0.0003, 0.8297], ["Ho", 0.8984, 0.0154, 0.0998], ["Ho", 0.5901, 0.6747, 0.8096], ["O", 0.0477, 0.4646, 0.2798], ["O", 0.7884, 0.2457, 0.7937], ["O", 0.6711, 0.7508, 0.4145], ["O", 0.5164, 0.9048, 0.1343], ["Ho", 0.8255, 0.887, 0.7116], ["O", 0.0628, 0.2465, 0.4417], ["O", 0.2612, 0.7515, 0.9713], ["Ho", 0.947, 0.1826, 0.5814], ["O", 0.8849, 0.6615, 0.358], ["O", 0.2012, 0.2364, 0.8985], ["O", 0.304, 0.7309, 0.2307], ["O", 0.0276, 0.3337, 0.6769], ["Ge", 0.4249, 0.2961, 0.6578], ["O", 0.2681, 0.1858, 0.2762], ["O", 0.1666, 0.6284, 0.4486], ["O", 0.7039, 0.7564, 0.0404], ["O", 0.625, 0.3802, 0.0143], ["Ho", 0.8852, 0.7564, 0.9552], ["O", 0.4257, 0.1494, 0.6683], ["O", 0.5348, 0.1884, 0.3122], ["Ho", 0.2622, 0.8058, 0.4325], ["O", 0.7774, 0.2267, 0.287], ["O", 0.5666, 0.0801, 0.848], ["O", 0.2331, 0.7837, 0.6258], ["O", 0.5686, 0.6607, 0.2014], ["O", 0.7029, 0.5184, 0.7717]]}, "run_times": ["r²SCAN and HSE06 on the channel in our DFT code, 2 runs (3 to 12 atoms): 24 to 45 s each on 16 vCPUs (AMD EPYC, Intel Xeon).", "melt, quench and vibrations of the glass with PET-MAD, 6 runs (102 atoms): 1,863 to 2,447 s each on 4 vCPUs (AMD EPYC).", "r²SCAN relaxation of the glass in our DFT code, 6 runs (102 atoms): 233 to 535 s each on 16 vCPUs (AMD EPYC, Intel Xeon).", "levels of the glass in our DFT code, once with HSE06 and twice with dielectric-dependent PBE0, 6 runs (102 atoms): 219 to 376 s each on 16 vCPUs (AMD EPYC).", "melt and quench of the film with PET-MAD, 16 runs (132 atoms): 800 to 4,768 s each on 4 vCPUs (AMD EPYC, Intel Xeon).", "relaxation of the sheet on the film with PET-MAD and D3, 16 runs (168 atoms): 391 to 791 s each on 4 vCPUs (AMD EPYC).", "r²SCAN+rVV10 relaxation of the stack in our DFT code, 16 runs (168 atoms): 92 to 549 s each on 16 vCPUs (AMD EPYC, Intel Xeon)."]}